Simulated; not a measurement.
{"material": "amorphous SiO₂/largely crystalline HfO₂ with an oxide layer of Tl", "family": "dipole layers between amorphous silica and largely crystalline hafnia", "design": {"dopant": "Tl", "codopant": null, "share": 50}, "added_cations_1e14_per_cm2": {"Tl": 7.26}, "method": "Learned potentials made this structure. NEP89 quenched the two films, and PET-MAD relaxed them, and then, with every mass set to 25 u, melted the middle of the stack at 5000 K, held it at 3200 K for 4.5 ps, cooled it to 1400 K in 9 ps and then to 100 K, and relaxed it. r²SCAN at 500 eV (PAW, Γ point, dipole correction) then relaxed it for up to 12 steps, towards 0.12 eV/Å. Atoms tagged 0 stayed where the potentials put them, and those tagged 2 moved as one body. The undoped stacks' and crystalline oxides' values were calculated beforehand in the DFT code, with the same PAW files. A threshold shift is the vacuum step of a blank, which is the same stack with a layer of HfO₂, less this stack's.", "check_against_measurements": "This method missed its check: for six elements, differences between mean shifts were 0.32 V off, where 0.25 was allowed and predicting no change gives 0.44. That supports a large change's direction, and not its size. The other quantities are unchecked. No measured shift was compared for Tl.", "limits": "There is no silicon channel, gate metal or fixed charge, and the layer was put at the interface by hand. The potentials have no explicit long-range electrostatics. PET-MAD's energies favour large dipoles more than r²SCAN's do, so it probably exaggerates differences between layers. The slab's free faces can set its gap. The melt's height is fixed by an assumed volume for each oxide, which the added thickness mostly repeats.", "note": "This is one small glass. Its step scatters from glass to glass by 0.6 to 1.2 V, depending on the layer, so only the mean of many is a prediction. A state's shares are as the DFT code divides it among the atoms, and another division would give other shares.", "zero_of_the_shifts": "The blank only adds HfO₂ to HfO₂, which should shift nothing, yet its vacuum step lies 0.26 ± 0.05 V from that of the stack with no layer, for an unknown cause. So the zero of these shifts is unsure by about that much, and those from the blank were mostly more negative than the measured ones.", "threshold_shift_of_all_cells_V": {"mean": -1.111, "standard_error": 0.082, "cells": 122, "mean_from_the_stack_with_no_layer": -0.859}, "r2SCAN": {"vacuum_step_hafnia_less_silica_eV": 0.442, "slab_gap_eV": 2.591, "highest_filled_state_shares": {"O": 0.65, "Si": 0.0, "Hf": 0.04, "Tl": 0.31}, "lowest_empty_state_shares": {"O": 0.31, "Si": 0.01, "Hf": 0.04, "Tl": 0.65}, "threshold_shift_V": -2.441, "largest_force_left_eV_per_angstrom": 0.119, "dopants": {"Tl": {"effective_coordination_number": 2.93, "oxygen_bond_angstrom": 2.55, "share_of_its_oxygens_on_Si": 0.25, "share_of_its_oxygens_on_Hf": 0.8}}, "Si_O_Si_bridges": 47, "oxygens_on_one_Si": 2, "O_O_bonds": 0}, "HSE06_on_that_structure": {"vacuum_step_hafnia_less_silica_eV": 0.476, "slab_gap_eV": 3.178}, "structure_from_the_learned_potentials": {"cell_angstrom": [10.5, 10.5, 29.0], "elements": "O O O O Si O O Si O O O Si O O Si O O Si O O O O O O O O O O Si O Si O Si O O Si O Si O O O O Si O Si O O Si O O Si Si Si O O Si O O O O O Si Si O Si Si O Si Si Si O O O O O O O O O O O Hf Hf O Hf Hf O O O O O O O O O O O O O Hf O Hf O Hf O O O Hf O O O O Hf O O O O O Hf O Hf O Hf Hf Hf Hf Hf Hf Hf Hf O O O Hf Hf O O Hf O O O Hf O Hf O Tl Tl O Tl Tl O O Tl Tl Tl Tl", "tags": "101111010100111100110011010010011000100010010101010101110000000101001001112111112221212111222121222222121211122211112212112111112122122222221112111111111111", "positions_angstrom": [[1.179, 1.765, 10.089], [8.316, 8.392, 5.48], [4.972, 3.766, 11.735], [1.25, 0.377, 12.407], [1.323, 1.816, 11.713], [8.63, 4.646, 12.226], [6.318, 6.711, 5.302], [4.344, 2.306, 11.585], [1.421, 1.264, 5.556], [6.437, 0.44, 10.202], [6.534, 1.057, 5.981], [5.37, 5.598, 5.994], [4.047, 9.623, 10.257], [4.293, 5.223, 9.705], [8.47, 8.844, 11.581], [9.436, 10.442, 16.233], [9.181, 1.003, 5.622], [1.27, 0.757, 8.853], [7.57, 10.026, 12.308], [8.008, 2.083, 11.7], [0.269, 9.429, 5.757], [5.67, 9.144, 5.789], [8.033, 7.383, 12.185], [3.095, 7.464, 9.142], [2.613, 5.385, 7.597], [6.584, 5.642, 10.89], [7.86, 4.992, 8.158], [8.038, 2.604, 7.339], [5.018, 5.296, 11.159], [3.978, 0.631, 5.757], [2.709, 4.539, 6.213], [9.097, 6.147, 10.136], [2.648, 8.757, 10.045], [3.137, 3.019, 6.51], [5.168, 0.045, 8.054], [8.206, 8.943, 8.381], [1.482, 9.719, 9.435], [0.126, 0.5, 6.139], [1.202, 4.577, 5.62], [2.591, 0.856, 7.926], [0.06, 2.756, 12.167], [9.595, 8.329, 7.802], [6.825, 8.054, 6.063], [4.364, 6.242, 12.262], [2.78, 1.459, 6.425], [4.241, 1.731, 10.064], [8.992, 4.563, 5.818], [8.071, 5.959, 11.395], [10.44, 6.802, 5.828], [5.466, 1.352, 12.378], [10.389, 5.257, 6.301], [0.969, 9.275, 12.583], [3.793, 6.082, 8.437], [10.02, 9.033, 11.896], [9.363, 3.598, 9.929], [6.903, 0.89, 11.684], [3.939, 5.173, 5.325], [8.042, 10.459, 7.815], [7.034, 8.044, 7.692], [0.086, 0.824, 7.752], [4.993, 6.322, 7.394], [9.786, 8.22, 6.187], [7.77, 4.099, 6.808], [8.195, 8.886, 9.99], [9.235, 4.966, 9.028], [4.936, 0.328, 9.592], [6.305, 4.276, 6.15], [5.329, 0.082, 6.431], [9.142, 3.252, 11.506], [7.97, 1.132, 6.704], [10.423, 5.112, 7.936], [2.1, 8.492, 11.603], [7.309, 7.118, 19.751], [2.094, 4.834, 17.779], [5.866, 7.09, 23.644], [1.998, 7.126, 19.296], [9.629, 7.322, 16.256], [4.833, 4.992, 17.941], [4.704, 0.087, 20.033], [7.229, 3.606, 19.66], [8.628, 1.839, 21.882], [1.908, 8.836, 23.27], [4.494, 0.087, 22.171], [4.823, 9.164, 17.886], [9.742, 3.589, 22.171], [0.89, 1.86, 19.602], [5.906, 5.334, 21.688], [10.039, 7.086, 20.042], [10.041, 1.881, 18.088], [7.558, 8.837, 17.914], [8.308, 7.085, 23.696], [3.056, 0.086, 23.695], [3.379, 5.337, 21.883], [10.071, 8.864, 18.205], [0.615, 7.089, 23.642], [0.98, 8.906, 14.141], [5.866, 3.586, 23.646], [0.658, 8.835, 21.685], [3.056, 3.586, 23.698], [1.908, 5.336, 23.27], [8.307, 0.086, 23.694], [7.16, 8.836, 23.272], [2.055, 0.022, 19.794], [1.908, 1.834, 23.27], [1.924, 9.466, 17.288], [0.656, 5.337, 21.684], [7.535, 1.768, 17.916], [0.979, 8.786, 19.621], [4.83, 7.096, 20.006], [3.379, 1.838, 21.882], [8.63, 8.836, 21.881], [8.628, 5.338, 21.88], [3.49, 3.524, 18.471], [10.02, 3.57, 20.001], [2.077, 3.562, 19.96], [7.243, 0.061, 19.766], [8.307, 3.588, 23.698], [5.906, 1.828, 21.688], [6.054, 8.793, 19.533], [0.656, 1.828, 21.686], [0.244, 8.984, 16.163], [2.249, 1.86, 17.974], [7.159, 1.835, 23.272], [8.806, 7.093, 18.358], [3.453, 0.14, 18.335], [0.989, 5.313, 19.513], [8.733, 3.614, 18.278], [6.062, 5.404, 19.499], [4.493, 3.588, 22.174], [6.145, 1.816, 19.54], [3.056, 7.086, 23.696], [5.907, 8.834, 21.688], [9.992, 0.155, 20.028], [9.744, 0.088, 22.169], [7.159, 5.336, 23.272], [3.379, 8.837, 21.881], [0.616, 3.588, 23.64], [4.494, 7.088, 22.171], [5.866, 0.088, 23.644], [0.615, 0.087, 23.642], [10.019, 5.334, 18.126], [8.76, 0.114, 18.368], [4.755, 3.55, 20.081], [9.744, 7.087, 22.169], [2.806, 2.38, 12.148], [4.603, 8.524, 12.866], [7.513, 1.773, 15.455], [7.531, 5.463, 17.897], [0.671, 1.944, 15.9], [6.303, 8.973, 15.938], [8.819, 3.651, 16.177], [4.736, 1.802, 18.048], [7.32, 5.37, 15.528], [3.827, 5.034, 14.436], [0.412, 5.267, 15.777], [3.421, 6.95, 17.276]]}, "structure_after_r2SCAN": {"cell_angstrom": [10.5, 10.5, 29.0], "elements": "O O O O Si O O Si O O O Si O O Si O O Si O O O O O O O O O O Si O Si O Si O O Si O Si O O O O Si O Si O O Si O O Si Si Si O O Si O O O O O Si Si O Si Si O Si Si Si O O O O O O O O O O O Hf Hf O Hf Hf O O O O O O O O O O O O O Hf O Hf O Hf O O O Hf O O O O Hf O O O O O Hf O Hf O Hf Hf Hf Hf Hf Hf Hf Hf O O O Hf Hf O O Hf O O O Hf O Hf O Tl Tl O Tl Tl O O Tl Tl Tl Tl", "tags": "101111010100111100110011010010011000100010010101010101110000000101001001112111112221212111222121222222121211122211112212112111112122122222221112111111111111", "positions_angstrom": [[1.191, 1.799, 10.05], [8.316, 8.392, 5.48], [5.005, 3.755, 11.682], [1.315, 0.316, 12.239], [1.348, 1.81, 11.674], [8.654, 4.633, 12.2], [6.318, 6.711, 5.302], [4.366, 2.304, 11.57], [1.421, 1.264, 5.556], [6.45, 0.432, 10.195], [6.534, 1.057, 5.981], [5.37, 5.598, 5.994], [4.048, 9.627, 10.212], [4.279, 5.277, 9.732], [8.484, 8.83, 11.573], [9.985, 10.313, 15.863], [9.181, 1.003, 5.622], [1.27, 0.757, 8.853], [7.61, 10.027, 12.284], [8.015, 2.078, 11.642], [0.269, 9.429, 5.757], [5.67, 9.144, 5.789], [8.071, 7.372, 12.188], [3.119, 7.503, 8.998], [2.613, 5.385, 7.597], [6.581, 5.661, 10.902], [7.86, 4.992, 8.158], [8.038, 2.604, 7.339], [5.014, 5.315, 11.195], [3.978, 0.631, 5.757], [2.709, 4.539, 6.213], [9.089, 6.148, 10.122], [2.685, 8.756, 9.932], [3.137, 3.019, 6.51], [5.168, 0.045, 8.054], [8.206, 8.943, 8.381], [1.48, 9.719, 9.383], [0.126, 0.5, 6.139], [1.202, 4.577, 5.62], [2.591, 0.856, 7.926], [0.066, 2.713, 12.144], [9.595, 8.329, 7.802], [6.825, 8.054, 6.063], [4.349, 6.201, 12.324], [2.78, 1.459, 6.425], [4.257, 1.735, 10.046], [8.992, 4.563, 5.818], [8.075, 5.953, 11.396], [10.44, 6.802, 5.828], [5.476, 1.345, 12.365], [10.389, 5.257, 6.301], [1.057, 9.21, 12.367], [3.793, 6.082, 8.437], [10.045, 9.013, 11.847], [9.38, 3.596, 9.91], [6.914, 0.88, 11.679], [3.939, 5.173, 5.325], [8.042, 10.459, 7.815], [7.034, 8.044, 7.692], [0.086, 0.824, 7.752], [4.993, 6.322, 7.394], [9.786, 8.22, 6.187], [7.77, 4.099, 6.808], [8.195, 8.874, 9.98], [9.235, 4.966, 9.028], [4.949, 0.328, 9.597], [6.305, 4.276, 6.15], [5.329, 0.082, 6.431], [9.153, 3.238, 11.486], [7.97, 1.132, 6.704], [10.423, 5.112, 7.936], [2.105, 8.368, 11.41], [7.957, 6.973, 19.355], [2.739, 4.662, 17.325], [6.536, 6.936, 23.21], [2.653, 6.988, 18.804], [10.139, 7.207, 15.899], [5.516, 4.81, 17.46], [5.356, -0.067, 19.576], [7.887, 3.454, 19.248], [9.298, 1.684, 21.448], [2.578, 8.681, 22.837], [5.164, -0.067, 21.738], [5.448, 8.976, 17.429], [10.412, 3.434, 21.737], [1.552, 1.71, 19.178], [6.576, 5.179, 21.254], [10.721, 6.905, 19.607], [10.689, 1.737, 17.664], [8.19, 8.695, 17.529], [8.978, 6.93, 23.263], [3.726, -0.068, 23.261], [4.049, 5.183, 21.449], [10.698, 8.726, 17.848], [1.285, 6.934, 23.209], [1.348, 8.747, 13.858], [6.536, 3.432, 23.212], [1.328, 8.68, 21.252], [3.726, 3.432, 23.265], [2.578, 5.182, 22.837], [8.977, -0.068, 23.261], [7.83, 8.681, 22.838], [2.722, -0.149, 19.331], [2.578, 1.68, 22.837], [2.551, 9.365, 16.778], [1.326, 5.183, 21.251], [8.17, 1.617, 17.523], [1.637, 8.629, 19.228], [5.47, 6.936, 19.545], [4.049, 1.684, 21.448], [9.3, 8.682, 21.448], [9.298, 5.183, 21.447], [4.135, 3.368, 18.027], [10.692, 3.425, 19.558], [2.742, 3.412, 19.526], [7.888, -0.085, 19.374], [8.977, 3.434, 23.264], [6.576, 1.674, 21.255], [6.69, 8.638, 19.104], [1.326, 1.673, 21.253], [0.78, 8.853, 15.84], [2.897, 1.708, 17.535], [7.829, 1.68, 22.839], [9.441, 6.929, 17.957], [4.117, -0.017, 17.874], [1.637, 5.149, 19.058], [9.372, 3.458, 17.87], [6.704, 5.254, 19.089], [5.163, 3.433, 21.741], [6.781, 1.67, 19.12], [3.726, 6.932, 23.262], [6.577, 8.68, 21.254], [10.665, 0.021, 19.61], [10.414, -0.067, 21.736], [7.829, 5.182, 22.839], [4.049, 8.682, 21.448], [1.286, 3.434, 23.207], [5.164, 6.934, 21.738], [6.536, -0.067, 23.21], [1.285, -0.068, 23.209], [10.651, 5.172, 17.677], [9.388, -0.027, 17.998], [5.411, 3.407, 19.632], [10.414, 6.933, 21.736], [2.82, 2.381, 12.118], [4.262, 8.35, 13.342], [8.125, 1.569, 15.1], [8.152, 5.322, 17.51], [1.362, 1.801, 15.536], [7.1, 8.704, 15.482], [9.322, 3.516, 15.769], [5.39, 1.646, 17.593], [7.232, 4.904, 15.399], [3.821, 4.681, 14.46], [0.608, 5.112, 15.215], [4.012, 6.863, 16.838]]}, "run_times": ["melt and quench of 2 cells with the learned potential PET-MAD, 64 runs (156 atoms): 1,839 to 5,260 s each on 4 vCPUs (AMD EPYC, Intel Xeon).", "r²SCAN relaxation, 122 runs (156 atoms): 89 to 1,435 s each on 16 vCPUs (AMD EPYC, Intel Xeon).", "HSE06 single point, 4 runs (156 atoms): 441 to 870 s each on 16 vCPUs (AMD EPYC, Intel Xeon)."]}